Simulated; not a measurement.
{"title": "Diffusion of Si through TiN, by Ti vacancies", "series": ["Guests in TiN, on the Ti site", "Si in conducting nitrides, on a metal's site"], "method": "Plane-wave PAW DFT in our DFT code, in a neutral periodic cell of the ideal crystal, of fixed size, at 0 K, with no zero-point energy or spin–orbit coupling. The learned potential PET-OMat-S 1.0 proposed starting structures, and gives none of the values. r²SCAN relaxed them with quicker settings: a 2×2×2 k-mesh, a smearing of 0.2 eV, coarser grids, larger cores for a host's late metals, and plane waves that fade out around 390 eV. r²SCAN's energies are single points at those structures, on a 6×6×6 mesh (interpolated from a coarser one) with that cutoff at 510 eV and a search for lower electronic and magnetic states, and are extrapolated from a smearing of 0.1 eV to none. PBEsol, RPBE and optB86b-vdW gave single points on the coarse mesh, with spin only where r²SCAN has moments and with those structures stretched to each one's own lattice, and take r²SCAN's correction for the mesh. HSE06 did likewise at r²SCAN's lattice, for r²SCAN's lowest form and highest saddle alone, though a hybrid on so coarse a mesh is unreliable in a conductor.", "search": "The potential found 3 forms and tried 28 paths between them. r²SCAN then made 4 relaxations, screened the saddles that could matter by single points, and made 4 climbing-image elastic bands, from bent starts. No saddle's vibrations were calculated. The search allows one vacancy, within 5.4 Å of the guest, and at most one host atom on a wrong site, so it leaves out clusters of vacancies. This is diffusion through the perfect lattice, while in a real film grain boundaries are often much faster.", "definitions": "The migration barrier is the highest saddle of the lowest path found on which the guest can travel without end, over the defect's lowest form. The pair has to travel as a whole, so the vacancy must also get round the guest, or leave it and come back. A binding energy is positive where the two attract. The activation energies are the highest saddle over the lone guest on its site, with and without the cost of making the vacancy, and hold at low temperature while few guests are paired. But where a vacancy costs less than the binding energy, most guests on these sites are paired in equilibrium, so the one with equilibrium vacancies counts from the pair, and equals the migration barrier. Clusters aren't allowed for. A guest that prefers another sort of site has to pay that difference too. A removed host atom goes to a reservoir at either of two limits. Each is where the host meets that pure element (hexagonal close-packed Ti; N₂ gas) or, if that comes first, where the other element's vacancies cost nothing. Each method has its own limits, which are named as in r²SCAN. These are outer bounds, which ignore antisites, the host's other compounds and any that the guest would form. A relaxation volume is by how much the defect would swell a free crystal, and directions are on the conventional cell's three axes.", "known_errors": "Against measurements, the main method's activation energies with equilibrium vacancies, taken at a pure element's chemical potential or midway between the two and not at these records' narrower limits, were 51% off on average (2.25 eV, and at worst 101% too high, for Mo in MoSi₂) for 10 cases in TiC, ZrC, NbC, NiAl, MoSi₂, TiSi₂, CoSi₂ and TiN, and 9 were too high. That misses our mark for the values. The other functionals erred alike. The cell's size and the search's limits explain a part. The rest, which wasn't tested, is probably that real samples are off stoichiometry, and diffuse by clusters of defects or along boundaries. So diffusion in a real film may be many decades faster. The barrier wasn't checked apart from the other terms. In tests, a final mesh 1.6 times as dense moved 9 barriers by 0.01 eV on average (0.4% of their size, and 0.03 eV at most), and 21 vacancies' formation energies by 0.03 eV on average (1.4% of their size, and 0.13 eV at most). Cells of twice the size moved 14 barriers by 0.09 eV on average (3.0% of their size, and 0.39 eV at most), and 12 vacancies' formation energies by 0.07 eV on average (2.3% of their size, and 0.29 eV at most). VASP in our DFT code's place moved 7 barriers by 0.01 eV on average (0.3% of their size, and 0.02 eV at most), and 4 vacancies' formation energies by 0.01 eV on average (0.3% of their size, and 0.02 eV at most). The search can miss a lower path or form. Of 53 routes that a test searched again, twice as hard and with other potentials, 4 ended with a saddle or a resting form over 0.1 eV lower, and 2 with one that much higher, by up to 23% of the barrier. Binding energies are less sure in proportion. The denser mesh moved 7 of them by 0.03 eV on average (9% of their size, and 0.06 eV at most), and the larger cells moved 10 by 0.04 eV (10%, and 0.14 eV at most).", "host": {"name": "TiN", "structure": "rock salt", "space_group": "Fm-3m (225)", "r²SCAN lattice constants, Å": [4.232, 4.232, 4.232], "r²SCAN bulk modulus, GPa": 296, "supercell": "128 sites, at least 11.97 Å from their images", "formation energy, eV per atom": {"r²SCAN": -1.95, "PBEsol": -1.93, "RPBE": -1.52, "optB86b-vdW": -1.94}, "r²SCAN mean Bader charges, e": {"Ti": 1.83, "N": -1.83}, "r²SCAN chemical potentials, in eV from the pure elements'": {"Ti-rich (where N vacancies cost nothing)": {"Ti": -0.89, "N": -3.01}, "N-rich (where Ti vacancies cost nothing)": {"Ti": -3.11, "N": -0.8}}}, "values": {"migration barrier, eV": {"r²SCAN": 3.69, "PBEsol": 3.82, "RPBE": 3.31, "optB86b-vdW": 3.7, "HSE06": 3.57}, "vacancy's formation energy, eV": {"against pure Ti": {"r²SCAN": 3.11, "PBEsol": 3.63, "RPBE": 2.75, "optB86b-vdW": 3.46}, "Ti-rich (where N vacancies cost nothing)": {"r²SCAN": 2.22, "PBEsol": 2.54, "RPBE": 1.76, "optB86b-vdW": 2.52}, "N-rich (where Ti vacancies cost nothing)": {"r²SCAN": 0.0, "PBEsol": 0.0, "RPBE": 0.0, "optB86b-vdW": 0.0}}, "activation energy with equilibrium vacancies, eV": {"Ti-rich (where N vacancies cost nothing)": {"r²SCAN": 5.54, "PBEsol": 6.04, "RPBE": 4.76, "optB86b-vdW": 5.9}, "N-rich (where Ti vacancies cost nothing)": {"r²SCAN": 3.69, "PBEsol": 3.82, "RPBE": 3.31, "optB86b-vdW": 3.7}}, "binding energy of the lowest pair, eV": {"r²SCAN": 0.37, "PBEsol": 0.32, "RPBE": 0.32, "optB86b-vdW": 0.32}, "activation energy at a fixed concentration of vacancies, eV": {"r²SCAN": 3.32, "PBEsol": 3.5, "RPBE": 2.99, "optB86b-vdW": 3.38}, "r²SCAN binding energy of a pair 5.18 Å apart, partly with the quicker settings, eV": 0.01, "the path's highest hop that moves the guest": {"in which": "the guest moves 2.64 Å", "its top over the lowest pair, eV": {"r²SCAN": 1.51, "PBEsol": 1.82, "RPBE": 1.43, "optB86b-vdW": 1.64}}, "directions": "That barrier is for travel in all three dimensions.", "agreement": "r²SCAN, PBEsol, RPBE and optB86b-vdW put the migration barrier from 3.31 to 3.82 eV, a spread of 14% of r²SCAN's value."}, "rates": {"about": "Each is log₁₀ of a rate in s⁻¹, as ν exp(−E/kT) with that functional's energy. ν is 6.3 THz, the frequency in a sine-shaped well of the limiting hop's r²SCAN height, length and mass. That leaves out the entropy and the number of equivalent hops, which can add two or more decades, and an error of 0.1 eV is 0.75 decades at 400 °C.", "one pair's passages over the highest saddle": {"100 °C": {"r²SCAN": -37.1, "PBEsol": -38.8, "RPBE": -31.9, "optB86b-vdW": -37.2}, "400 °C": {"r²SCAN": -14.9, "PBEsol": -15.8, "RPBE": -12.0, "optB86b-vdW": -14.9}, "800 °C": {"r²SCAN": -4.5, "PBEsol": -5.2, "RPBE": -2.7, "optB86b-vdW": -4.6}}}, "the lowest form, in r²SCAN": {"form": "The guest is on a site of Ti, 0.01 Å from its centre. Empty site: Ti (4.2 Å from the guest).", "guest's nearest atoms' distances, Å": {"N": [1.85, 1.93, 1.97, 1.98, 1.98, 1.98]}, "guest's Bader charge, e": 3.08, "guest's Bader volume, Å³": 3.2, "guest's moment, μB": 0.0, "relaxation volume, Å³": -5.7, "atoms around the guest (x y z from it, Å)": "N 1.85 0.00 0.00; N -1.93 0.00 0.00; N -0.01 -1.97 0.00; N -0.01 0.00 -1.98; N -0.01 0.00 1.98; N -0.01 1.98 0.00; Ti -0.01 -2.12 2.12; Ti 0.00 -2.12 -2.12; Ti -0.01 2.13 -2.12; Ti -0.01 2.13 2.13; Ti -2.13 0.00 2.13; Ti -2.14 -2.13 0.00; Ti -2.13 2.13 0.00; Ti -2.14 0.00 -2.13; Ti 2.18 -2.09 0.00; Ti 2.18 0.00 -2.10; Ti 2.18 0.00 2.10; Ti 2.18 2.10 0.00"}, "the highest saddle, in r²SCAN": {"on a hop in which": "an atom of Ti moves 2.9 Å", "that atom's nearest atoms' distances, Å": {"N": [1.83, 1.93, 2.06, 2.06]}, "guest's nearest atoms' distances, Å": {"N": [1.76, 1.83, 1.83, 2.19, 2.19]}, "guest's Bader charge, e": 2.57, "guest's Bader volume, Å³": 4.8, "guest's moment, μB": 0.0, "relaxation volume, Å³": 3.1, "atoms around the guest (x y z from it, Å)": "N -0.16 -1.75 0.16; N -0.15 0.26 -1.81; N 1.81 0.26 0.16; N -2.16 0.27 0.22; N -0.22 0.27 2.17; Ti -1.12 1.80 1.13; N 0.05 2.57 -0.04; Ti -0.17 -1.91 -2.03; Ti 2.03 -1.90 0.18; Ti 2.00 0.29 -1.99; Ti -2.34 -1.84 0.18; Ti -0.17 -1.84 2.35; Ti -2.31 0.33 -1.92; Ti 1.92 0.33 2.31; Ti -0.20 2.45 -2.00; Ti 2.00 2.45 0.20; N 1.95 -1.85 -1.95; Ti -2.41 0.14 2.42"}, "path": {"about": "Energies here are r²SCAN's with the quicker settings, over form A, which is the lowest with the final ones. These hops can be repeated without end, and each round advances the guest by 1.5 Å along [1 0 1] on average.", "forms": {"A": {"energy, eV": 0.0, "form": "The guest is on a site of Ti, 0.01 Å from its centre. Empty site: Ti (4.2 Å from the guest)."}, "B": {"energy, eV": 0.4, "form": "The guest is on a site of Ti, 0.18 Å from its centre. Empty site: Ti (2.8 Å from the guest)."}}, "hops": [{"from": "B", "to": "B", "in which": "the guest moves 2.64 Å", "top, eV": 1.52}, {"from": "B", "to": "B", "in which": "an atom of Ti moves 2.9 Å", "top, eV": 3.72}]}, "run_times": ["r²SCAN relaxation of the perfect supercell, in our DFT code (128 atoms): 56 s on 16 vCPUs (AMD EPYC).", "r²SCAN single points at the full cutoff, on the fine mesh with a search for lower electronic states, and on the coarse mesh, in our DFT code, 7 runs (127 to 128 atoms): 344 to 583 s each on 32 vCPUs (AMD EPYC, Intel Xeon).", "single points in PBEsol, RPBE, optB86b-vdW, in our DFT code, 4 runs (127 to 128 atoms): 116 to 811 s each on 8 vCPUs (AMD EPYC).", "relaxations of a reference crystal or molecule in each functional, in our DFT code, 8 runs (2 to 8 atoms): 6 to 16 s each on 8 vCPUs (AMD EPYC).", "a search for forms and paths with the learned potential PET-OMat-S 1.0, which only proposes structures (127 atoms): 525 s on 8 vCPUs (AMD EPYC).", "a stretch of the search for the lowest path, which is many r²SCAN relaxations and elastic bands, in our DFT code (127 atoms): 1,821 s on 16 vCPUs (AMD EPYC).", "single points in HSE06, in our DFT code (127 atoms): 50 s on one H200.", "a search for single sites' forms with the learned potential PET-OMat-S 1.0, which only proposes structures, 2 runs (127 to 128 atoms): 76 to 436 s each on 4 vCPUs (AMD EPYC).", "r²SCAN relaxations of one site, in our DFT code, 2 runs (127 to 128 atoms): 64 to 110 s each on 8 vCPUs (AMD EPYC)."]}